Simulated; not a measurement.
{"formula": "Ni8Si2Sb", "space_group": "C2/m", "property": "electric field gradients and quadrupole couplings", "method": {"name": "r²SCAN", "program": "our DFT code", "known_error": "In our tests on 74 crystals, 83 quadrupole couplings of various elements lay typically 10% from the measured ones, and within 25% four times in five, though small ones can be far off."}, "notes": ["The gradients are for atoms at rest. Vzz is the tensor's principal value of largest size. A coupling is the size of eQVzz/h, for the isotope's tabulated quadrupole moment Q (Stone, IAEA, INDC(NDS)-0833, 2021). A site's number counts its element's sites in the structure's order.", "Spin–orbit coupling is left out, which can move the gradients at and beside Sb. In our tests it moved some heavy elements' by next to nothing, and Bi's in Bi₂Se₃ by over half."], "caution": "Some of these results are doubtful; see the notes after them.", "structure": {"cell": {"a": 6.257, "b": 11.976, "c": 4.333, "beta": 128.17}, "sites": [["Ni", "4g", 0, 0.1223, 0], ["Ni", "4i", 0.4158, 0, 0.1733], ["Ni", "8j", 0.2391, 0.3154, 0.2483], ["Si", "4h", 0, 0.3384, 0.5], ["Sb", "2c", 0, 0, 0.5]], "relaxed_in": "r²SCAN", "starting_structure": "a calculated one from the Alexandria database"}, "values": {"sites": {"Ni1": {"Vzz_1e21_V_per_m2": -1.11, "asymmetry": 0.98, "isotope": "61Ni", "quadrupole_coupling_size_MHz": 4.33, "highest_NQR_line_MHz": 2.49}, "Ni2": {"Vzz_1e21_V_per_m2": 5.06, "asymmetry": 0.95, "isotope": "61Ni", "quadrupole_coupling_size_MHz": 19.8, "highest_NQR_line_MHz": 11.3}, "Ni3": {"Vzz_1e21_V_per_m2": -1.39, "asymmetry": 0.84, "isotope": "61Ni", "quadrupole_coupling_size_MHz": 5.44, "highest_NQR_line_MHz": 3.02}, "Si": {"Vzz_1e21_V_per_m2": -2.72, "asymmetry": 0.5}, "Sb": {"Vzz_1e21_V_per_m2": 17.2, "asymmetry": 0.42, "Vzz_axis": "at 82° to its shortest bond (to Ni)", "isotope": "121Sb", "quadrupole_coupling_size_MHz": 226, "highest_NQR_line_MHz": 65.5}}}, "ground_state": {"method": "r²SCAN", "program": "our DFT code", "energy_above_hull_meV_per_atom": 76, "magnetic_order": "none"}, "notes_on_the_results": {"notes": ["By Löwdin's projections, Sb's p orbital along the axis of Vzz holds 1.15 electrons, and the two across it 1.24 each on average. These counts move charge from anions to cations, so they compare only between sites with like neighbours, and to about 0.03 electron. In our tests an imbalance of under 0.2 electron followed the gradient poorly.", "The gradient at Ni1, Ni2 and Ni3 is less sure than the known error says. In our repeats of gradients over 0.3 × 10²¹ V/m² that passed our other checks, our DFT code's and VASP's sizes differed by over a quarter at 17 of 48 sites of Ni and 12 of 44 of Ir, against 4% of all others.", "At Ni1, Ni2, Ni3 and Si, a coarser mesh of k-points may change the gradient by up to a quarter, or by 0.04 × 10²¹ V/m² where it is small.", "Where the asymmetry is near 1, Vzz's sign and axis say little."]}, "run_times": {"this_property": ["Our DFT code, r²SCAN single point with electric field gradients, 2 runs (11 atoms): 12 s (720 k-points) and 37 s (1,440 k-points) on 16 vCPUs.", "Our DFT code, r²SCAN single point (11 atoms, 720 k-points): 35 s on 16 vCPUs (Intel Xeon).", "Together these used 22 vCPU-minutes."]}}